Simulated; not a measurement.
{"formula": "ZnGa2S4", "space_group": "P-42m", "property": "point defect", "of": {"defect": "Co on Zn's site"}, "method": {"name": "r²SCAN supercell at one k-point, searched from several starting structures in PBEsol, corrected for its size, and set against HSE06's band edges", "program": "VASP 6.6.1, with our DFT code for the band edges and the permittivity, and pydefect 0.10.1 for the correction", "known_error": "Twenty-nine levels of Ti to Cu, nearly all in tetrahedral semiconductors, were 0.2 eV from measured ones on average, but both in gaps of over 3.5 eV were 0.8 too high; formation energies were 0.5 eV off for Schottky and Frenkel pairs, nearly all in halides, and a like calculation of neutral oxygen vacancies was 0.8 eV off."}, "notes": ["Charges from +3 to −3 were calculated, in a supercell of 56 atoms whose images lie 10.8 Å apart. There, at one mean-value k-point, away from Γ, VASP relaxed 36 defect structures with PBEsol, and then, with r²SCAN, the best at each charge that the defect held. A relaxation stops, often at its first step in the second functional, once it is predicted to gain under 4 meV more in the first or 8 meV in the second, and that gain is counted. One that runs out of steps may have up to 50 meV left. The size correction (after Kumagai and Oba) uses a static permittivity of 8.5 to 9.1 by axis.", "The remaining notes are on the crystal's structure and ground state.", "A real form can lie above another if it is made at high pressure or temperature. DFT can also misrank two forms, as r²SCAN puts rutile above anatase, and hcp Co above bcc.", "The gap in r²SCAN is typically 20 to 30% too narrow, by our tests."], "caution": "Some of these results are doubtful; see the notes after them.", "values": {"host_band_gap_eV": 3.17, "stable_charges": [1, 0, -1], "further_charges_may_be_stable": true, "transition_levels": [{"charges": "+1/0", "above_valence_band_eV": 0.6, "below_conduction_band_eV": 2.57}, {"charges": "0/-1", "above_valence_band_eV": 2.63, "below_conduction_band_eV": 0.55}], "formation_energy_with_fermi_level_at_valence_band_top_eV": {"+2": 0.19, "+1": -0.61, "0": -0.01, "-1": 2.62, "-2": 6.72}, "formation_energy_with_fermi_level_in_mid_gap_eV": -0.01, "growth_for_these_energies": {"favours_the_defect": "most", "chemical_potentials_from_elements_at_0_K_eV": {"Co": -0.76, "Zn": -1.74}, "in_equilibrium_with": ["solid CoGa₂S₄ from the Materials Project"]}, "unpaired_electrons": {"+1": 4, "0": 3, "-1": 2}, "capture_of_a_carrier": {"charge_before": 1, "captures": "electron", "zero_phonon_line_eV": 2.57, "relaxation_energy_eV": 0.31, "mean_phonon_energy_meV": 33, "huang_rhys_factor": 9.5, "classical_barrier_to_nonradiative_capture_eV": 4.09, "emission_peak_if_radiative_eV": 2.26, "emission_width_at_300_K_eV": 0.32}}, "structure": {"cell": {"a": 5.191, "c": 5.387}, "sites": [["Zn", "1a", 0, 0, 0], ["Ga", "2f", 0.5, 0, 0.5], ["S", "4n", 0.2621, 0.2621, 0.2453]], "relaxed_in": "r²SCAN", "starting_structure": "a calculated one from the Materials Project"}, "ground_state": {"method": "r²SCAN", "program": "our DFT code", "energy_above_hull_meV_per_atom": 9, "magnetic_order": "none"}, "notes_on_the_results": {"notes": ["Aligned by the mean electrostatic potential, HSE06's valence-band top lies 0.42 eV below r²SCAN's, and its conduction-band bottom 0.21 eV above r²SCAN's, whose gap is 2.55 eV with the supercell's settings. Unless it is said below, a deep level stays put while those edges move, so its depth changes by that edge's shift.", "At a charge of +1, with four unpaired electrons and 74% of the atoms' spin on one Co, it has 4 S at 2.24 Å, where Zn had 4 S at 2.33 Å. At a charge of 0, with three unpaired electrons and 88% of the atoms' spin on one Co, it has 4 S at 2.28 Å, where Zn had 4 S at 2.33 Å. At a charge of −1, with two unpaired electrons and 94% of the atoms' spin on one Co, it has 4 S at 2.26 to 2.31 Å, where Zn had 4 S at 2.33 Å.", "At a charge of +1 the defect can capture an electron from the conduction-band bottom, which frees 2.57 eV. The atoms then move, by 1.6 amu^½ Å in mass-weighted distance, and give 0.31 eV to phonons, so the emission peaks at 2.26 eV. Of that relaxation, 0.12 eV is the correction for the cell's size, mostly for the ions' polarisation beyond it. The motion and its forces are only those within the cell. By the forces that set off that motion, the phonons' mean energy is 33 meV, and so the Huang–Rhys factor is 9.5. That makes the band 0.24 eV wide at half its height in the cold, and 0.32 eV at 300 K. The two states' parabolas cross 4.1 eV up, which is the classical barrier to capture without light. Any error in HSE06's gap passes into these energies. Stiff modes rule the phonons' mean energy, so the Huang–Rhys factor is a lower bound. This isn't the light of a transition within Co's own d or f shells, which wasn't calculated. In our tests in GaN, this method's emission peaks were 0.15 to 0.9 eV too low.", "Where Co has a partly filled d or f shell, its levels are less sure, since r²SCAN misplaces such a shell. At a charge of +3 a state with four unpaired electrons lay lowest in PBEsol, but had some of its charge in a band. So the one that was kept, with no unpaired electrons, may be an excited state, and that charge more stable than it seems.", "With the Fermi level at the valence-band top, the formation energy is 0.54 eV at a charge of +3 and 10.69 eV at −3. By these runs those charges are never stable, and in a larger cell the defect may not keep them.", "With the Fermi level less than 0.61 eV above the valence-band top, or less than 0.55 eV below the conduction-band bottom, its energy is below zero, so it would form until it had pushed the Fermi level back. When neutral it costs about nothing, so it mixes freely with the host.", "At a charge of +2, where it isn't stable, the last carriers may be the band's own, which only so small a cell holds near the defect. Only the nearest neighbours are listed, so longer bonds may be left out. HSE06 often makes so wide a gap too narrow, by a few tenths of an eV or, in the widest, by over 2 eV, so levels may lie further from one edge or both than is given, and one just inside the true gap may be missed. The edges' error also passes into the formation energies of charged states, and of those with a shallow or localised carrier.", "The remaining notes are on the crystal's structure and ground state.", "The crystal lies 9 meV per atom above another structure of this formula, one from the Materials Project in space group I-4."]}, "run_times": {"this_property": ["Our DFT code, r²SCAN single point (7 atoms, 54 k-points): 8 s on 4 vCPUs (Intel Xeon).", "Our DFT code, HSE06 single point with band energies, 2 runs (7 atoms, 54 k-points): 19 s (bands at 1 k-point) and 43 s (bands at 4 k-points) on 16 vCPUs (Intel Xeon).", "Our DFT code, r²SCAN single point with band energies (7 atoms, 128 k-points, bands at 4 k-points): 9 s on 4 vCPUs (Intel Xeon).", "Our DFT code, r²SCAN DFPT Γ-point phonons, permittivity and Born charges with their ground state (7 atoms, 96 k-points, further k-points of its own for the field's response): 44 s on 4 vCPUs (AMD EPYC 9R45).", "pydefect, finite-size charge corrections, 42 runs: 1 to 3 s each on 4 vCPUs, summing to 98 s.", "Its runs, timed or not, include those on the perfect crystal, and any on an element, but not those behind its hull of competing phases."]}}